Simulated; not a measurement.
{"formula": "C16H16N2O5S", "space_group": "P-1", "property": "Bader charges", "method": {"name": "r²SCAN+rVV10, with Bader's analysis of the density", "program": "our DFT code", "known_error": "In our tests on over 100 crystals, our DFT code's and VASP's mean charges of an element differed by 0.01 e in the median, and by about 0.3 e at most, in perchlorates, where our DFT code's match a calculation with all the electrons."}, "notes": ["Sites are numbered by element in the order of the structure's list, and are given only where an element's atoms differ by 0.05 e or more.", "A Bader charge is not an oxidation state: in a salt it's usually smaller, and in an alloy it also counts how the atoms share the space.", "Our own script averages the atoms' charges, and gives any maximum of the density on a bond between two like atoms of a non-metal or metalloid to those atoms.", "The remaining notes are on the crystal's structure and ground state.", "In a crystal of molecules, the gap in r²SCAN+rVV10 was typically 35 to 45% narrower than by G₀W₀ in our tests."], "structure": {"cell": {"a": 6.992, "b": 7.418, "c": 15.304, "alpha": 85.02, "beta": 86.31, "gamma": 71.02}, "sites": [["C", "2i", 0.0279, 0.2092, 0.3372], ["C", "2i", 0.1029, 0.2439, 0.4869], ["C", "2i", 0.1356, 0.1227, 0.4186], ["C", "2i", 0.1837, 0.1821, 0.5683], ["C", "2i", 0.1968, 0.5179, 0.893], ["C", "2i", 0.2126, 0.2036, 0.9511], ["C", "2i", 0.243, 0.3731, 0.9687], ["C", "2i", 0.2419, 0.0492, 0.0119], ["C", "2i", 0.2565, 0.9305, 0.4342], ["C", "2i", 0.303, 0.992, 0.5826], ["C", "2i", 0.3097, 0.3908, 0.0499], ["C", "2i", 0.3094, 0.0684, 0.0932], ["C", "2i", 0.3387, 0.8675, 0.5165], ["C", "2i", 0.3442, 0.2357, 0.1117], ["C", "2i", 0.4034, 0.6155, 0.3835], ["C", "2i", 0.4068, 0.5184, 0.3006], ["H", "2i", 0.0054, 0.3888, 0.4729], ["H", "2i", 0.0529, 0.842, 0.7813], ["H", "2i", 0.1046, 0.9587, 0.2776], ["H", "2i", 0.1137, 0.5164, 0.7599], ["H", "2i", 0.153, 0.2797, 0.6201], ["H", "2i", 0.2173, 0.9187, 0.9966], ["H", "2i", 0.2562, 0.5167, 0.2871], ["H", "2i", 0.3326, 0.5226, 0.0643], ["H", "2i", 0.337, 0.9507, 0.1428], ["H", "2i", 0.3297, 0.5551, 0.4384], ["H", "2i", 0.3678, 0.9416, 0.6461], ["H", "2i", 0.4004, 0.2435, 0.1751], ["H", "2i", 0.4328, 0.7209, 0.5287], ["H", "2i", 0.4624, 0.592, 0.2449], ["H", "2i", 0.4434, 0.3964, 0.599], ["H", "2i", 0.5094, 0.3717, 0.3076], ["O", "2i", 0.0658, 0.7855, 0.1607], ["O", "2i", 0.0693, 0.6151, 0.6684], ["O", "2i", 0.2057, 0.6802, 0.8903], ["O", "2i", 0.2886, 0.814, 0.3676], ["O", "2i", 0.2899, 0.0956, 0.7876], ["N", "2i", 0.0321, 0.1007, 0.2718], ["N", "2i", 0.1411, 0.4423, 0.8238], ["S", "2i", 0.1379, 0.22, 0.8426]], "relaxed_in": "r²SCAN+rVV10", "starting_structure": "a measured one from the Crystallography Open Database"}, "values": {"mean_charges_e": {"C": 0.23, "H": 0.15, "O": -1.27, "N": -1.41, "S": 3.16}, "charges_of_unlike_sites_e": {"C1": 1.51, "C2": -0.04, "C3": -0.01, "C4": -0.02, "C5": 1.52, "C6": -0.24, "C7": -0.03, "C8": 0.03, "C9": 0.54, "C10": -0.02, "C11": 0.0, "C12": 0.0, "C13": -0.01, "C14": 0.0, "C15": 0.46, "C16": 0.0, "H1": 0.07, "H2": 0.48, "H3": 0.5, "H4": 0.58, "H5": 0.07, "H6": 0.12, "H7": 0.04, "H8": 0.1, "H9": 0.09, "H10": 0.02, "H11": 0.07, "H12": 0.08, "H13": 0.05, "H14": 0.03, "H15": 0.05, "H16": 0.02, "O1": -1.37, "O2": -1.26, "O3": -1.22, "O4": -1.16, "O5": -1.36, "N1": -1.32, "N2": -1.51}, "mean_basin_volumes_Å3": {"C": 9.5, "H": 5.9, "O": 17.6, "N": 14.9, "S": 5.8}}, "ground_state": {"method": "r²SCAN+rVV10", "program": "our DFT code", "energy_above_hull_meV_per_atom": 214, "magnetic_order": "none"}, "run_times": {"this_property": ["Our DFT code, r²SCAN+rVV10 single point with Bader charges (80 atoms, 60 k-points): 52 s on 16 vCPUs (Intel Xeon)."]}}